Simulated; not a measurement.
{"formula": "CaNbF7", "space_group": "P2_1/m", "property": "relaxed structure and formation energy", "method": {"name": "r²SCAN", "program": "dft", "known_error": "On oxides and halides in our tests, it missed measured formation enthalpies by 0.07 eV per atom and volumes by 1% on average. Its competing phases and elements may have used any of our builds. Put on one zero, their energies agreed within 0.13 meV per atom in nine of ten, but about one magnetic run in fifty ended in another state."}, "notes": ["A learned potential took the relaxation's first steps, and DFT finished it. No distortion of lower symmetry was looked for, except any that an order of spins or orbitals brings, so the crystal may be unstable against one.", "The hull is built from a list of measured and predicted phases of these elements, in the same method. Most of those were relaxed by a learned potential and then loosely by DFT, which in a few left the potential's cell as it was.", "In our tests the cohesive energies of 22 transition metals missed by 0.4 eV per atom on average, and a compound carries its elements' errors in proportion.", "A label such as F1 counts that element's sites, in the structure's order.", "The formation energy is relative to fcc Ca, bcc Nb and F₂ molecules.", "The gap of a halide in r²SCAN is typically 25 to 35% too narrow, by our tests."], "values": {"formation_energy_eV_per_atom": -3.679, "energy_above_hull_meV_per_atom": 0, "cohesive_energy_eV_per_atom": 5.31, "band_gap_eV": 5.23, "gap_is_direct": false, "least_direct_gap_eV": 5.31, "density_g_per_cm3": 4.07, "volume_Å3_per_atom": 12.05, "magnetic_order": "none", "dimensions_of_bonding": 3, "is_polar": false, "nearest_neighbours_Å": {"Nb–F": 1.91, "Ca–F": 2.31}, "neighbours": {"Ca": "10 F (9 at 2.31 to 2.56 and 1 at 2.87 Å)", "Nb": "7 F at 1.91 to 2.02 Å", "F1, F3 and F5": "1 Nb at 1.91 to 1.97 Å and 1 Ca at 2.31 to 2.56 Å", "F2": "1 Nb at 1.98 Å and 2 Ca at 2.41 and 2.87 Å", "F4": "1 Nb at 2.02 Å and 2 Ca at 2.43 and 2.53 Å"}, "shortest_distances_of_other_pairs_Å": {"Ca–Nb": 3.52}, "lowest_mixture_of_other_formulas": [{"formula": "CaNb2F12", "space_group": "C2", "share_of_atoms": 0.833, "formation_energy_eV_per_atom": -3.552, "structure_is_by_analogy": true}, {"formula": "CaF2", "space_group": "Fm-3m", "share_of_atoms": 0.167, "formation_energy_eV_per_atom": -4.245, "structure_is_from": "the Materials Project"}], "energy_above_that_mixture_meV_per_atom": -12}, "structure": {"cell": {"a": 4.757, "b": 7.016, "c": 6.522, "beta": 94.76}, "sites": [["Ca", "2e", 0.0265, 0.25, 0.3246], ["Nb", "2e", 0.4765, 0.25, 0.7818], ["F", "2e", 0.1747, 0.25, 0.9569], ["F", "2e", 0.5998, 0.25, 0.4988], ["F", "2e", 0.6704, 0.25, 0.0606], ["F", "4f", 0.1923, 0.0744, 0.6323], ["F", "4f", 0.3131, 0.5181, 0.2162]], "relaxed_in": "r²SCAN", "before_relaxation": {"source": "a guess, made by putting other elements into another crystal's structure, and relaxing or resizing it with learned potentials", "space_group": "P2_1/m", "cell": {"a": 4.756, "b": 7.002, "c": 6.512, "beta": 94.9}, "sites": [["Ca", "2e", 0.0273, 0.25, 0.3251], ["Nb", "2e", 0.4763, 0.25, 0.7827], ["F", "2e", 0.1728, 0.25, 0.9569], ["F", "2e", 0.5968, 0.25, 0.498], ["F", "2e", 0.667, 0.25, 0.0628], ["F", "4f", 0.1915, 0.0736, 0.6329], ["F", "4f", 0.3117, 0.5185, 0.2153]]}}, "notes_on_the_results": {"notes": ["Through its 10 F, Ca shares a face with 1 Nb, edges with 2 Ca, and corners with 2 Ca and 7 Nb. Through its 7 F, Nb shares a face with 1 Ca, and corners with 7 Ca.", "Another structure of this formula, one from our own calculations in space group Pmmn, lies 3 meV per atom below the crystal, which counts as a tie, and its volume is about 26% larger.", "The relaxed crystal is itself among the listed phases, one built by analogy with a form of SrTaF₇.", "No moments survive from a start with parallel spins.", "The band gap is indirect, from Γ to a point near k = (0.49, 0.29, −0.5). The least direct gap lies at Γ. Here k is in the reciprocal axes of the conventional cell."]}, "run_times": {"relaxation_and_ground_state": ["The learned potential PET-MAD, first guess at the structure, which DFT may not use (18 atoms): 15 s on 4 vCPUs (AMD EPYC).", "r²SCAN single point (18 atoms, 48 k-points, spin-polarised): 21 s on 4 vCPUs (AMD EPYC).", "r²SCAN single point (18 atoms, 200 k-points): 7 s on 16 vCPUs (AMD EPYC).", "r²SCAN relaxation (18 atoms, 48 k-points, 6 steps): 10 s on 16 vCPUs (AMD EPYC).", "r²SCAN single point with band energies (18 atoms, 48 k-points, bands at 101 k-points): 8 s on 16 vCPUs (AMD EPYC).", "r²SCAN single point with band energies, 2 runs (18 atoms, 48 k-points): 12 s (bands at 20 k-points) and 12 s (bands at 15 k-points) on 4 vCPUs (AMD EPYC).", "Together these used 11 vCPU-minutes."]}}